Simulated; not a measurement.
{"formula": "Cs2CuNbSe4", "space_group": "Fddd", "property": "relaxed structure and ground state", "method": {"name": "PBE+D3", "program": "dft", "in_general": "The crystal is relaxed with density functional theory in a plane-wave PAW code, using PBE+D3, with spin. That is PBE, a GGA functional, with the D3(BJ) correction for dispersion forces. DFT starts from a learned potential's guess (PET-MAD or PET-OMat) where that lies near the starting structure, and from the starting structure too where the guess goes far. A few collinear magnetic orders are tried wherever a moment survives, and the relaxation keeps the starting symmetry unless such an order lowers it. All this is at 0 K, for perfectly ordered crystals, without zero-point energy, spin–orbit coupling or a Hubbard U."}, "values": {"volume_Å3_per_atom": 32.76, "density_g_per_cm3": 4.68, "formation_energy_eV_per_atom": -0.931, "band_gap_eV": 1.67, "least_direct_gap_eV": 2.01, "magnetic_order": "none"}, "structure": {"origin_choice": 2, "cell": {"a": 5.759, "b": 14.476, "c": 25.153}, "sites": [["Cs", "16g", 0.125, 0.125, 0.4462], ["Cu", "8a", 0.125, 0.125, 0.125], ["Nb", "8b", 0.125, 0.125, 0.625], ["Se", "32h", 0.1219, 0.2792, 0.9302]], "relaxed_in": "PBE+D3", "starting_structure": "a measured one from the Crystallography Open Database", "before_relaxation": {"space_group": "Fddd", "origin_choice": 2, "cell": {"a": 5.804, "b": 14.486, "c": 25.418}, "sites": [["Cs", "16g", 0.125, 0.125, 0.4469], ["Cu", "8a", 0.125, 0.125, 0.125], ["Nb", "8b", 0.125, 0.125, 0.625], ["Se", "32h", 0.1181, 0.2796, 0.9292]]}}, "measured": ["Measured at 293 K: a = 5.804 Å, b = 14.486 Å and c = 25.418 Å (Rumpf et al., European Journal of Solid State and Inorganic Chemistry 34, 1187, 1997; COD 4030903). The relaxed volume is 1.9% smaller. In the measured cell, the relaxed fractional coordinates put every atom within 0.04 Å of its measured place."], "notes_on_the_results": {"notes": ["Relaxed Cs₂CuNbSe₄: space group Fddd, 16 atoms in the primitive cell, 32.76 Å³ per atom, 4.68 g/cm³", "Neighbours: Cs has 8 Se at 3.65 to 3.88 Å. Cu has 4 Se at 2.44 Å and 2 Nb at 2.88 Å [CuSe₄ tetrahedron]. Nb has 4 Se at 2.42 Å and 2 Cu at 2.88 Å [NbSe₄ tetrahedron]. Se has 1 Nb at 2.42 Å, 1 Cu at 2.44 Å (Nb–Se–Cu 73°) and 4 Cs at 3.65 to 3.88 Å.", "Formation energy: −0.931 eV per atom, from bcc Cs (space group Im-3m), fcc Cu (space group Fm-3m), bcc Nb (space group Im-3m) and trigonal Se (space group P3_121).", "Magnetism: no moments survive from a start with parallel spins.", "Band gap (PBE+D3): 1.67 eV, indirect, from a point near k = (0.57, 0.08, 0.08) to Γ. The least direct gap is 2.01 eV, at a point near k = (0.47, 0, 0). Here k is in the reciprocal axes of the conventional cell."]}, "run_times": {"this_calculation": ["PBE+D3 single point, 2 runs (16 atoms): 19 s (20 k-points, spin-polarised) and 20 s (80 k-points) on 4 vCPUs (AMD EPYC).", "PBE+D3 relaxation (16 atoms, 20 k-points, 6 steps): 27 s on 4 vCPUs (AMD EPYC).", "PBE+D3 single point with band energies (16 atoms, 20 k-points, bands at 45 k-points): 10 s on 16 vCPUs (AMD EPYC).", "PBE+D3 single point with band energies, 2 runs (16 atoms, 20 k-points): 19 s (bands at 30 k-points) and 21 s (bands at 27 k-points) on 4 vCPUs (AMD EPYC).", "s-dftd3, D3 dispersion energies at several volumes (16 atoms): 1 s on 4 vCPUs (AMD EPYC).", "Together these used 9.8 vCPU-minutes."]}}